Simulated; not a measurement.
{"formula": "ScPdIn2", "space_group": "I4/mmm", "property": "relaxed structure and formation energy", "method": {"name": "r²SCAN", "program": "dft", "known_error": "On alloys and other crystals with few anions or none in our tests, it missed measured formation enthalpies by 0.05 eV per atom and volumes by 1.5% on average. Its competing phases and elements may have used any of our builds. Put on one zero, their energies agreed within 0.13 meV per atom in nine of ten, but about one magnetic run in fifty ended in another state."}, "notes": ["A learned potential took the relaxation's first steps, and DFT finished it. No distortion of lower symmetry was looked for, except any that an order of spins or orbitals brings, so the crystal may be unstable against one.", "The hull is built from a list of measured and predicted phases of these elements, in the same method. Most of those were relaxed by a learned potential and then loosely by DFT, which in a few left the potential's cell as it was.", "In our tests the cohesive energies of 22 transition metals missed by 0.4 eV per atom on average, and a compound carries its elements' errors in proportion.", "The states at the Fermi level are averaged over about 0.1 eV.", "A label such as In1 counts that element's sites, in the structure's order.", "The formation energy is relative to hcp Sc (ferromagnetic in r²SCAN, unlike the real metal; the moments lower that metal by about 40 meV per Sc atom), fcc Pd (ferromagnetic in r²SCAN, unlike the real metal; the moments lower that metal by about 10 meV per Pd atom) and tetragonal In."], "structure": {"cell": {"a": 4.517, "c": 15.84}, "sites": [["Sc", "4e", 0, 0, 0.1372], ["Pd", "4d", 0, 0.5, 0.25], ["In", "4c", 0, 0.5, 0], ["In", "4e", 0, 0, 0.3515]], "relaxed_in": "r²SCAN", "before_relaxation": {"source": "a calculated one from the Alexandria database", "space_group": "I4/mmm", "cell": {"a": 4.603, "c": 15.607}, "sites": [["Sc", "4e", 0, 0, 0.1378], ["Pd", "4d", 0, 0.5, 0.25], ["In", "4c", 0, 0.5, 0], ["In", "4e", 0, 0, 0.3517]]}}, "values": {"formation_energy_eV_per_atom": -0.618, "energy_above_hull_meV_per_atom": 55, "cohesive_energy_eV_per_atom": 3.85, "band_gap_eV": 0.0, "states_at_fermi_level_per_eV_per_atom": 0.63, "unenhanced_sommerfeld_coefficient_mJ_per_K2_per_mol_of_atoms": 1.47, "density_g_per_cm3": 7.83, "volume_Å3_per_atom": 20.2, "magnetic_order": "none", "dimensions_of_bonding": 3, "is_polar": false, "nearest_neighbours_Å": {"Pd–In": 2.77, "Sc–Pd": 2.88, "Sc–In": 3.13}, "neighbours": {"Sc": "4 Pd at 2.88 Å and 9 In (4 at 3.13, 4 at 3.20 and 1 at 3.40 Å)", "Pd": "4 In at 2.77 Å, 4 Sc at 2.88 Å and 4 Pd at 3.19 Å [distorted cuboctahedron]", "In1": "4 Sc at 3.13 Å and 8 In (4 at 3.19 and 4 at 3.26 Å) [cuboctahedron]", "In2": "4 Pd at 2.77 Å, 5 Sc (4 at 3.20 and 1 at 3.40 Å) and 4 In at 3.26 Å"}, "lowest_mixture_of_other_formulas": [{"formula": "Sc3Pd2In4", "space_group": "P-6", "share_of_atoms": 0.75, "formation_energy_eV_per_atom": -0.724, "structure_is_by_analogy": true}, {"formula": "Pd3In7", "space_group": "Im-3m", "share_of_atoms": 0.167, "formation_energy_eV_per_atom": -0.458, "structure_is_from": "the Materials Project"}, {"formula": "Pd2In3", "space_group": "P-3m1", "share_of_atoms": 0.083, "formation_energy_eV_per_atom": -0.556, "structure_is_from": "the Materials Project"}], "energy_above_that_mixture_meV_per_atom": 48}, "notes_on_the_results": {"notes": ["The crystal lies 55 meV per atom above another structure of this formula, one built by analogy with a form of TbPdIn₂, in space group I4mm. That structure has a formation energy of −0.673 eV per atom and 20.1 Å³ per atom, and is listed with 40 atoms in its primitive cell. On its own mesh of k-points, that structure's gap is zero in r²SCAN.", "The relaxed crystal is itself among the listed phases, one from Alexandria.", "No lower state came from starting with parallel or opposed spins."]}, "run_times": {"relaxation_and_ground_state": ["The learned potential PET-MAD, first guess at the structure, which DFT may not use (8 atoms): 15 s on 4 vCPUs (Intel Xeon).", "r²SCAN single point, 12 runs: from 5 s (8 atoms, 75 k-points, spin-polarised) to 83 s (16 atoms, 128 k-points, spin-polarised, light settings) on 4 vCPUs, summing to 4.0 min.", "r²SCAN relaxation, 2 runs (8 atoms, 5 steps): 10 s (243 k-points) and 15 s (512 k-points) on 4 vCPUs (AMD EPYC).", "r²SCAN single point with band energies (8 atoms, 288 k-points, bands at 172 k-points): 13 s on 4 vCPUs (AMD EPYC 9R45).", "Together these used 19 vCPU-minutes."]}}